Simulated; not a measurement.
{"formula": "K2Rh2GeO6", "space_group": "C2/m", "property": "electric field gradients and quadrupole couplings", "method": {"name": "r²SCAN", "program": "dft", "known_error": "In our tests on 74 crystals, 83 quadrupole couplings of various elements lay typically 10% from the measured ones, and within 25% four times in five, though small ones can be far off."}, "notes": ["The gradients are for atoms at rest. Vzz is the tensor's principal value of largest size. A coupling is the size of eQVzz/h, for the isotope's tabulated quadrupole moment Q (Stone, IAEA, INDC(NDS)-0833, 2021). A site's number counts its element's sites in the structure's order.", "The remaining notes are on the crystal's structure and ground state.", "In our tests on compounds of Rh, Ir, Pd, Pt or Au with oxygen or a halogen, the gap in r²SCAN was typically 30 to 50% narrower than HSE06's, which may itself be too wide."], "structure": {"cell": {"a": 5.259, "b": 9.13, "c": 6.337, "beta": 107.7}, "sites": [["K", "4g", 0, 0.1719, 0], ["Rh", "4h", 0, 0.3335, 0.5], ["Ge", "2c", 0, 0, 0.5], ["O", "4i", 0.2568, 0, 0.3352], ["O", "8j", 0.2189, 0.159, 0.6653]], "relaxed_in": "r²SCAN", "starting_structure": "a guess, made by putting other elements into another crystal's structure, and relaxing or resizing it with learned potentials"}, "values": {"sites": {"K": {"Vzz_1e21_V_per_m2": -4.95, "asymmetry": 0.24, "Vzz_axis": "at 40° to its shortest bond (to O)", "isotope": "39K", "quadrupole_coupling_size_MHz": 7.22, "highest_NQR_line_MHz": 3.65}, "Rh": {"Vzz_1e21_V_per_m2": -1.44, "asymmetry": 0.04}, "Ge": {"Vzz_1e21_V_per_m2": 5.28, "asymmetry": 0.06, "isotope": "73Ge", "quadrupole_coupling_size_MHz": 25.0, "highest_NQR_line_MHz": 4.17}, "O1": {"Vzz_1e21_V_per_m2": -5.39, "asymmetry": 0.51, "isotope": "17O", "quadrupole_coupling_size_MHz": 3.34, "highest_NQR_line_MHz": 0.957}, "O2": {"Vzz_1e21_V_per_m2": -5.38, "asymmetry": 0.43, "isotope": "17O", "quadrupole_coupling_size_MHz": 3.33, "highest_NQR_line_MHz": 0.965}}}, "ground_state": {"method": "r²SCAN", "program": "dft", "energy_above_hull_meV_per_atom": 0, "magnetic_order": "none"}, "run_times": {"this_property": ["r²SCAN single point with electric field gradients (11 atoms, 240 k-points): 26 s on 4 vCPUs (Intel Xeon)."]}}